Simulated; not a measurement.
{"formula": "Cs2BeGeSe4", "space_group": "Fddd", "property": "band gap", "method": {"name": "HSE06, without phonons or spin–orbit coupling, but for the values that name the coupling", "program": "dft", "known_error": "In our tests on 150 semiconductors to which it gave 1 to 4 eV, HSE06 missed the measured gap by 0.3 eV on average, and was up to about 1 eV too narrow in ionic ones."}, "notes": ["HSE06's band edges were sought on its k-mesh, at points where the ground state's bands lie at or near their edges, and where its own levels pointed to a narrower gap. So a place that symmetry doesn't fix is usually taken from those bands, and is only rough.", "Coordinates of k are in the reciprocal axes of the conventional cell."], "structure": {"origin_choice": 2, "cell": {"a": 5.926, "b": 13.652, "c": 25.255}, "sites": [["Cs", "16g", 0.125, 0.125, 0.3039], ["Be", "8a", 0.125, 0.125, 0.125], ["Ge", "8b", 0.125, 0.125, 0.625], ["Se", "32h", 0.1162, 0.2846, 0.4255]], "relaxed_in": "r²SCAN+rVV10", "starting_structure": "a calculated one from the Alexandria database"}, "values": {"band_gap_eV": 2.9, "gap_type": "indirect", "valence_top_at": "Γ", "conduction_bottom_at": "near k = (0.4, 1, 0.33)", "least_direct_gap_eV": 3.04, "least_direct_gap_at": "near k = (0.57, 0, 0)", "band_gap_with_spin_orbit_eV": 2.89}, "ground_state": {"method": "r²SCAN+rVV10", "program": "dft", "energy_above_hull_meV_per_atom": 7, "band_gap_eV": 2.26, "magnetic_order": "none"}, "notes_on_the_results": {"notes": ["The gap with spin–orbit coupling is HSE06's, less the 0.01 eV that the coupling takes from the gap in r²SCAN on this structure."]}, "run_times": {"this_property": ["HSE06 single point with band energies (16 atoms, 24 k-points, bands at 3 k-points): 39 s on 32 vCPUs (Intel Xeon).", "r²SCAN single point, 2 runs (16 atoms): 19 s (20 k-points) and 46 s (80 k-points) on 4 vCPUs (Intel Xeon).", "r²SCAN single point with band energies (16 atoms, 20 k-points, bands at 45 k-points): 19 s on 16 vCPUs (Intel Xeon).", "r²SCAN single point with band energies (16 atoms, 20 k-points, bands at 14 k-points): 34 s on 4 vCPUs (Intel Xeon).", "r²SCAN+SOC single point with band energies (16 atoms, 20 k-points, with a search for the band edges over many further k-points): 18 s on 16 vCPUs (AMD EPYC).", "Together these used 37 vCPU-minutes.", "Of these, the runs added for a study of the band edges with spin–orbit coupling (methods run: r²SCAN, r²SCAN+SOC) used 16 vCPU-minutes.", "A calculation may also rest on runs that weren't added for it."]}}